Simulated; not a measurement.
{"formula": "Tl2Sc2PaSe6", "space_group": "C2/m", "property": "Bader charges", "method": {"name": "r²SCAN+rVV10, with Bader's analysis of the density", "program": "our DFT code", "known_error": "In our tests on over 100 crystals, our DFT code's and VASP's mean charges of an element differed by 0.01 e in the median, and by about 0.3 e at most, in perchlorates, where our DFT code's match a calculation with all the electrons."}, "notes": ["A Bader charge is not an oxidation state: in a salt it's usually smaller, and in an alloy it also counts how the atoms share the space.", "Our own script averages the atoms' charges, and gives any maximum of the density on a bond between two like atoms of a non-metal or metalloid to those atoms.", "The values leave out spin–orbit coupling.", "The remaining notes are on the crystal's structure and ground state.", "Few compounds of Pa have been made, so a missing competing phase is likelier than usual.", "A partly filled 5f shell has several states in r²SCAN, and a calculation can end in one that is up to 0.1 eV per atom above the lowest, with another gap and another ranking of the magnetic orders.", "r²SCAN puts the filled 5f levels of protactinium too high and the empty ones too low, so the real gap may be much wider than r²SCAN's.", "With spin–orbit coupling a gap in r²SCAN+rVV10 is usually too narrow, so it needn't be nearer the real one than the gap without.", "r²SCAN+rVV10 can choose the wrong magnetic order, or give one to a crystal that really has none."], "caution": "The crystal's structure or ground state is in some doubt; see the notes after the results.", "values": {"mean_charges_e": {"Tl": 0.6, "Sc": 1.8, "Pa": 2.09, "Se": -1.15}, "mean_basin_volumes_Å3": {"Tl": 31.6, "Sc": 10.9, "Pa": 21.0, "Se": 34.4}}, "structure": {"cell": {"a": 6.892, "b": 12.003, "c": 8.04, "beta": 106.33}, "sites": [["Tl", "4g", 0, 0.1628, 0], ["Sc", "4h", 0, 0.3326, 0.5], ["Pa", "2c", 0, 0, 0.5], ["Se", "4i", 0.2832, 0, 0.3005], ["Se", "8j", 0.2378, 0.173, 0.6993]], "relaxed_in": "r²SCAN+rVV10", "starting_structure": "a calculated one from the Alexandria database"}, "ground_state": {"method": "r²SCAN+rVV10", "program": "our DFT code", "energy_above_hull_meV_per_atom": 24, "magnetic_order": "antiferromagnetic"}, "notes_on_the_results": {"notes": ["The basins leave out 2% of the cell, where the density is under 0.001 electrons per bohr³.", "The remaining notes are on the crystal's structure and ground state.", "The ground state's moments on protactinium are the spins alone, without the orbital moments that spin–orbit coupling brings. The real moments on protactinium, and their order, may be quite different, or they may vanish.", "The ground state's band edges weren't searched for again with spin–orbit coupling, so its gap with that may be too wide."]}, "run_times": {"this_property": ["Our DFT code, r²SCAN+rVV10 single point with Bader charges (22 atoms, 72 k-points, spin-polarised): 4.4 min on 16 vCPUs (Intel Xeon)."]}}